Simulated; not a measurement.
{"formula": "LaYRu2Si2", "space_group": "P4mm", "property": "electric field gradients and quadrupole couplings", "method": {"name": "r²SCAN", "program": "dft", "known_error": "In our tests on 74 crystals, 83 quadrupole couplings of various elements lay typically 10% from the measured ones, and within 25% four times in five, though small ones can be far off."}, "notes": ["The gradients are for atoms at rest. Vzz is the tensor's principal value of largest size. A coupling is the size of eQVzz/h, for the isotope's tabulated quadrupole moment Q (Stone, IAEA, INDC(NDS)-0833, 2021). A site's number counts its element's sites in the structure's order."], "caution": "Some of these results are doubtful; see the notes after them.", "structure": {"cell": {"a": 4.229, "c": 6.858}, "sites": [["La", "1a", 0, 0, 0], ["Y", "1b", 0.5, 0.5, 0.3693], ["Ru", "2c", 0.5, 0, 0.6651], ["Si", "1a", 0, 0, 0.4942], ["Si", "1b", 0.5, 0.5, 0.8403]], "relaxed_in": "r²SCAN", "starting_structure": "a calculated one from the Open Quantum Materials Database"}, "values": {"sites": {"La": {"Vzz_1e21_V_per_m2": -8.19, "asymmetry": 0.0, "Vzz_axis": "along c (towards a neighbouring Si)", "isotope": "139La", "quadrupole_coupling_size_MHz": 40.8, "highest_NQR_line_MHz": 8.74}, "Y": {"Vzz_1e21_V_per_m2": -0.08, "asymmetry": 0.0}, "Ru": {"Vzz_1e21_V_per_m2": 5.13, "asymmetry": 0.47, "isotope": "101Ru", "quadrupole_coupling_size_MHz": 57.1, "highest_NQR_line_MHz": 16.5}, "Si1": {"Vzz_1e21_V_per_m2": 0.11, "asymmetry": 0.0}, "Si2": {"Vzz_1e21_V_per_m2": 0.49, "asymmetry": 0.0}}}, "ground_state": {"method": "r²SCAN", "program": "dft", "energy_above_hull_meV_per_atom": 11, "magnetic_order": "none"}, "notes_on_the_results": {"notes": ["At Y, Ru, Si1 and Si2, a coarser mesh of k-points may change the gradient by up to a quarter, or by 0.04 × 10²¹ V/m² where it is small."]}, "run_times": {"this_property": ["r²SCAN single point with electric field gradients (6 atoms, 3,136 k-points): 15 s on 16 vCPUs (AMD EPYC).", "r²SCAN single point with electric field gradients (6 atoms, 1,452 k-points): 25 s on 4 vCPUs (AMD EPYC).", "Together these used 5.7 vCPU-minutes."]}}